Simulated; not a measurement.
{"formula": "ZrGeTe4", "space_group": "Cmc2_1", "property": "point defect", "of": {"defect": "Te vacancy", "site": ["Te", "4a", 0, 0.4815, 0.4698]}, "method": {"name": "r²SCAN+rVV10 supercell at one k-point, searched from several starting structures in PBEsol, corrected for its size, and set against HSE06's band edges", "program": "VASP 6.6.1, with our DFT code for the band edges and the permittivity, and pydefect 0.10.1 for the correction", "known_error": "Seven anion vacancies' levels were 0.6 eV from measured ones on average; formation energies were 0.5 eV off for Schottky and Frenkel pairs, nearly all in halides, and a like calculation of neutral oxygen vacancies was 0.8 eV off."}, "caution": "Some of these results are doubtful; see the notes after them.", "structure": {"cell": {"a": 4.007, "b": 16.194, "c": 11.078}, "sites": [["Zr", "4a", 0, 0.1529, 0], ["Ge", "4a", 0, 0.2716, 0.1911], ["Te", "4a", 0, 0.1208, 0.7264], ["Te", "4a", 0, 0.2217, 0.4233], ["Te", "4a", 0, 0.3994, 0.6859], ["Te", "4a", 0, 0.4815, 0.4698]], "relaxed_in": "r²SCAN+rVV10", "starting_structure": "a measured one from the Crystallography Open Database"}, "values": {"host_band_gap_eV": 0.75, "stable_charges": [0], "further_charges_may_be_stable": true, "transition_levels": [], "formation_energy_with_fermi_level_at_valence_band_top_eV": {"0": 0.48}, "formation_energy_with_fermi_level_in_mid_gap_eV": 0.48, "growth_for_these_energies": {"favours_the_defect": "most", "chemical_potentials_from_elements_at_0_K_eV": {"Te": -0.22}, "in_equilibrium_with": ["elemental Ge", "solid ZrTe₂ from the Materials Project"]}, "opposite_growth": {"chemical_potentials_from_elements_at_0_K_eV": {"Te": 0.0}, "in_equilibrium_with": ["elemental Te"], "adds_to_formation_energy_eV": 0.22}}, "ground_state": {"method": "r²SCAN+rVV10", "program": "our DFT code", "energy_above_hull_meV_per_atom": 0, "magnetic_order": "none"}, "notes_on_the_results": {"notes": ["Charges from +4 to 0 were calculated, in a supercell of 48 atoms whose images lie 10.1 Å apart. There, at one mean-value k-point, away from Γ, VASP relaxed ten defect structures with PBEsol, and then, with r²SCAN+rVV10, the best at each charge that the defect held. A relaxation stops, often at its first step in the second functional, once it is predicted to gain under 4 meV more in the first or 8 meV in the second, and that gain is counted. One that runs out of steps may have up to 50 meV left. The size correction (after Kumagai and Oba) uses a static permittivity of 11 to 21 by axis. Of three sites it is on the one that is lowest at a charge of +2, by 0.83 and 0.96 eV in PBEsol. Its other charges were started only there, and on another site its levels may differ. Of the four sites that Te has, only three were calculated.", "Aligned by the mean electrostatic potential, HSE06's valence-band top lies 0.15 eV below r²SCAN+rVV10's, and its conduction-band bottom 0.15 eV above r²SCAN+rVV10's, whose gap is 0.45 eV with the supercell's settings. These values leave out spin–orbit coupling, which narrows the ground state's gap by 0.09 eV. Unless it is said below, a deep level stays put while those edges move, so its depth changes by that edge's shift.", "The defect is neutral at every Fermi level, with no level in the gap.", "At a charge of 0, its nearest Te (at first 2.74 Å away) moves about 0.5 Å inwards, and its 2 nearest Zr (at first 2.98 Å away) move about 0.1 Å outwards.", "No run was made at a negative charge, since the search stops where PBEsol shows no level of the defect's own for more electrons, so such a state isn't ruled out.", "The remaining notes are on the crystal's structure and ground state.", "In r²SCAN+rVV10, a gap as narrow as this crystal's is often half the real one, or less."]}, "run_times": {"this_property": ["Our DFT code, r²SCAN single point, 2 runs (12 atoms): 9 s (24 k-points) and 18 s (120 k-points) on 4 vCPUs (AMD EPYC).", "Our DFT code, r²SCAN single point with band energies (12 atoms, 81 k-points, bands at 100 k-points): 24 s on 16 vCPUs (AMD EPYC).", "Our DFT code, r²SCAN single point with band energies (12 atoms, 81 k-points, bands at 18 k-points): 30 s on 4 vCPUs (AMD EPYC).", "Our DFT code, HSE06 single point with band energies (12 atoms, 81 k-points, bands at 4 k-points): 2.9 min on 32 vCPUs (AMD EPYC).", "Our DFT code, r²SCAN single point with band energies (12 atoms, 81 k-points, bands at 4 k-points): 23 s on 4 vCPUs (AMD EPYC).", "Our DFT code, r²SCAN DFPT Γ-point phonons, permittivity and Born charges with their ground state (12 atoms, 120 k-points, further k-points of its own for the field's response): 3.2 min on 16 vCPUs (AMD EPYC).", "pydefect, finite-size charge corrections, 8 runs: 2 to 3 s each on 4 vCPUs (AMD EPYC), summing to 17 s.", "Its runs, timed or not, include those on the perfect crystal, and any on an element, but not those behind its hull of competing phases."]}}